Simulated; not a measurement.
{"step": "(CH3)2NNH2* → CH3N(CH3)NH* + H*", "face": "TiN(100)", "about": "Part of a network of reactions for the thermal atomic layer deposition of TiN on itself. The slab was cut from the crystal at rev-vdW-DF2's lattice (a = 4.230 Å), and is 6.4 Å thick, with its lowest 50% of atoms held and N and Ti outermost. In rev-vdW-DF2 it had the lowest surface energy of 6 endings with the film's own formula, of 6 low-index faces that aren't polar, each in its smallest cell. In rev-vdW-DF2's tests of this slab with Cl, CO and an adatom, a finer k-mesh than the energies' moved an energy of adsorption by up to 0.03 eV (1.4%), a wider cell (where the site was the same) by 0.010 eV (0.5%), and more held layers by 0.12 eV (6.2%), where the percentages are of those energies' mean size. Its low work function can bring the program's warning of density in the vacuum, but 7.5 Å more vacuum moved the energies of NH₃, NH₂ and Br by under 0.001 eV (0.1% of their binding). Vibrations are taken on a rigid slab, so by the reduced mass the stretch of a bond to one of its N, other than H's, can be a quarter or more too low.", "method": "Plane-wave PAW DFT in our DFT code. rev-vdW-DF2 made the structures and vibrations, from starts that learned potentials proposed, and r²SCAN+rVV10, optB88-vdW and RPBE are single points on those structures. optB88-vdW is close kin to rev-vdW-DF2, so their agreement shows little, and RPBE has no dispersion, so it binds large fragments too weakly. A star marks what is adsorbed. Each fragment is alone in its cell on a clean face, where a film that grows is crowded and rough. Energies are electronic, with no zero-point energy unless they say so. The slab is Ti48N48, with its lowest 48 atoms held, in a cell of 1.07 nm² by 25 Å, with a dipole correction. Its k-mesh is 2×2 shifted for structures and 3×3 for energies, which are extrapolated from a Gaussian smearing of 0.2 eV. Each energy had a search for lower electronic states. rev-vdW-DF2's also tested for a magnet, and the other methods have spin only where it found one. Wavenumbers are with the slab held still, so by the reduced mass the stretch of a bond to one of its atoms is too low, by up to about half where that atom is much the lighter. Reactants and products are each at their lowest found, and apart, from runs that aren't among those timed here. Free molecules and solids were relaxed in rev-vdW-DF2 too, in cells and meshes of their own, and each method has one cutoff for them and the slab. Atoms count as bonded within 1.22 times the sum of their covalent radii plus 0.1 Å, and hollows of different stacking aren't told apart.", "search": "The learned potential PET-MAD began 18 scans and 40 guesses with the bonds half made, and refined the lowest, which it also tried at 24 other places. Another learned potential climbed from 32 copies of the lowest tops. DFT tried 1 of the lowest paths, and a lower one may exist. Moves between sites and conformers are taken to be faster than the step. One calculator jumped between all these structures, which is the likely cause of any warning on its trajectory's energy.", "known_errors": ["Against 15 barriers of small molecules on Ru, Rh, Ir and NiAl, derived from measurements (three are those of functionals that match molecular beams, one of them RPBE), the mean absolute error was 0.41 eV (46% of the mean size) in rev-vdW-DF2, 0.50 (55%) in r²SCAN+rVV10, 0.35 (39%) in optB88-vdW and 0.16 (18%) in RPBE. On average rev-vdW-DF2 put the 7 from the gas 0.56 eV (77%) too low, the 5 splittings on the surface 0.29 eV (31%) too low and the 3 recombinations 0.28 eV (22%) too high. In rev-vdW-DF2, 29 differences between them of over 0.2 eV (0.87 on average) were 58% off, and 86% had the right sign. So rev-vdW-DF2 missed our pass mark (0.2 eV and 25%, with differences under 50% off and 85% right in sign). RPBE met it. Trends between faces are barely tested. No measured case had a halogen, a precursor or a large ligand, or was on Mo or a silicide.", "A random 162 steps were searched again on PET-MAD alone, about three times as hard and from another seed. In rev-vdW-DF2 its top was over 0.1 eV lower (about 14% of a typical barrier) in 24, and that much higher in 11. Only 10 of the lower ones were converged saddles that lead to the products, and those were at most 0.5 eV lower.", "As a test of the program alone, VASP made r²SCAN+rVV10 single points on the same structures for 1099 steps of smaller fragments without spin. Its barriers differed from our DFT code's by a mean 0.004 eV (0.6% of their mean size), and by at most 0.03."], "outcome": "The top is a saddle that was converged on DFT's forces, with a negative curvature along its mode. DFT relaxations from its two sides gave the structures before and after it. Those could stop at 0.05 eV/Å, so either may be a shelf and no true minimum.", "top_above_the_reactants_eV": {"rev-vdW-DF2": 0.7, "r²SCAN+rVV10": 0.67, "optB88-vdW": 0.72, "RPBE": 0.75, "range": "0.08 eV, 11% of their mean size (0.05 eV without RPBE)"}, "top_above_the_free_molecule_eV": {"rev-vdW-DF2": -0.45, "r²SCAN+rVV10": -0.63, "optB88-vdW": -0.53, "RPBE": 0.73, "range": "1.36 eV, 232% of their mean size (0.18 eV without RPBE)", "signs": "differ, but only by RPBE's"}, "reaction_energy_eV": {"rev-vdW-DF2": 0.29, "r²SCAN+rVV10": 0.08, "optB88-vdW": 0.17, "RPBE": 0.23, "range": "0.21 eV, 109% of their mean size (0.21 eV without RPBE)", "signs": "agree"}, "rates": {"about": "By transition-state theory, at kT/h over the highest in free energy of the top and the two sides, with no tunnelling, diffusion or count of equivalent paths. Where two fragments meet, a constant is per site, and is to be multiplied by both coverages. The adsorbate's atoms vibrate harmonically on a rigid slab, with imaginary modes and those under 50 cm⁻¹ raised to that, which understates the entropy of what is loosely bound.", "°C": [200, 300, 400], "forward": {"rev-vdW-DF2_zero_point_change_to_the_top_eV": -0.15, "rev-vdW-DF2_prefactor_over_the_top_at_300_°C_per_s": "1.9e+12", "log10_rate_constant_per_s": {"rev-vdW-DF2": [6.5, 7.5, 8.2], "r²SCAN+rVV10": [6.8, 7.8, 8.5], "optB88-vdW": [6.2, 7.3, 8.0], "RPBE": [5.8, 7.0, 7.8], "range": [1.0, 0.8, 0.7], "range_without_RPBE": [0.6, 0.5, 0.5]}}, "backward": {"rev-vdW-DF2_zero_point_change_to_the_top_eV": 0.06, "rev-vdW-DF2_prefactor_over_the_top_at_300_°C_per_s": "1.6e+12", "log10_rate_constant_per_s": {"rev-vdW-DF2": [7.3, 8.1, 8.7], "r²SCAN+rVV10": [5.3, 6.5, 7.3], "optB88-vdW": [5.6, 6.8, 7.5], "RPBE": [6.0, 7.1, 7.8], "range": [2.0, 1.6, 1.4], "range_without_RPBE": [2.0, 1.6, 1.4]}}, "from_the_gas": {"about": "Of an ideal gas that is trapped at every collision, and then either leaves or takes this step, on 15 sites a nm².", "collisions_per_site_and_s_at_10_Pa": [10000.0, 9500.0, 8700.0], "log10_chance_per_collision": {"rev-vdW-DF2": [-0.3, -0.9, -1.5], "r²SCAN+rVV10": [0.0, -0.1, -0.4], "optB88-vdW": [-0.1, -0.4, -0.9], "RPBE": [-12.6, -11.3, -10.3], "range": [12.6, 11.2, 9.9], "range_without_RPBE": [0.3, 0.8, 1.1]}}}, "in_rev-vdW-DF2": {"apart": {"(CH3)2NNH2*": "N to 1 Ti (×2)", "CH3N(CH3)NH*": "N to 1 Ti (×2)", "H*": "H to 1 Ti"}, "along_the_path": {"before": {"eV_against_the_top_on_the_structures_mesh": -0.7, "parting_N10–H11_Å": 1.03, "bonded": "N to 1 Ti (×2)"}, "top": {"eV_against_the_top_on_the_structures_mesh": 0.0, "parting_N10–H11_Å": 1.47, "bonded": "N to 1 Ti (×2); H to 1 N and 1 Ti"}, "after": {"eV_against_the_top_on_the_structures_mesh": -0.01, "parting_N10–H11_Å": 1.67, "bonded": "N to 1 Ti (×2); H to 1 N"}}, "at_the_top": {"bonds_to_the_slab_Å": {"N5–Ti(s)": [2.44], "N10–Ti(s)": [2.24], "H11–N(s)": [1.16], "H11–Ti(s)": [2.14]}, "own_bonds_Å": {"C1–N5": 1.48, "N5–C6": 1.47, "N5–N10": 1.45}, "bader_charge_e": -0.16, "bader_charges_e": {"C1": 0.31, "N5": -0.69, "C6": 0.3, "N10": -0.83}, "work_function_eV": {"clean": 3.17, "with_it": 2.75}, "d_band_centre_of_the_bonded_atoms_when_clean_eV": 0.79, "largest_move_of_a_slab_atom_Å": 0.18, "wavenumbers_cm-1": "221i 90 95 179 206 261 274 298 379 443 498 527 782 861 943 971 1065 1125 1151 1183 1234 1322 1365 1395 1412 1425 1429 1448 1450 2880 2888 2970 2979 3017 3027 3278", "structure_Å": "C1 0.00 0.00 3.06; H2 -1.02 0.39 3.15; H3 0.63 0.76 2.58; H4 0.41 -0.22 4.06; N5 -0.01 -1.22 2.22; C6 -0.85 -2.24 2.88; H7 -0.79 -3.17 2.30; H8 -0.48 -2.43 3.91; H9 -1.89 -1.89 2.93; N10 1.34 -1.70 2.02; H11 1.61 -0.64 1.04; H12 1.79 -1.86 2.93; Ti(s) -0.69 -0.74 -0.07; Ti(s) 1.84 -2.48 -0.02; N(s) 1.45 -0.21 -0.02"}}, "notes": ["No barrier was sought between the gas and its adsorbed state."], "run_times": ["a search for a fragment's poses with the learned potential PET-MAD (108 atoms): 467 s on 16 vCPUs (AMD EPYC).", "a search for a step's saddles with the learned potential PET-MAD (108 atoms): 542 s on 16 vCPUs (AMD EPYC).", "rev-vdW-DF2 search for a saddle and its ends in our DFT code, with the learned potential PET-MAD choosing the steps (108 atoms): 594 s on 16 vCPUs (Intel Xeon).", "rev-vdW-DF2 relaxation of a slab in our DFT code (96 atoms): 72 s on 16 vCPUs (Intel Xeon).", "rev-vdW-DF2 single point on a slab in our DFT code, with a search for lower electronic states, 3 runs (96 to 108 atoms): 53 to 384 s each on 16 vCPUs (AMD EPYC, Intel Xeon).", "r²SCAN+rVV10 single point on a slab in our DFT code, with a search for lower electronic states, 2 runs (96 to 108 atoms): 141 to 169 s each on 16 vCPUs (AMD EPYC).", "optB88-vdW single point on a slab in our DFT code, with a search for lower electronic states, 2 runs (96 to 108 atoms): 53 to 66 s each on 16 vCPUs (AMD EPYC).", "RPBE single point on a slab in our DFT code, with a search for lower electronic states, 2 runs (96 to 108 atoms): 125 to 127 s each on 16 vCPUs (Intel Xeon).", "searches for saddles and their ends with a learned potential, and not DFT (108 atoms): 18 s on one shared H100.", "rev-vdW-DF2 force constants of an adsorbate by finite differences in our DFT code, 2 runs (108 atoms): 832 to 1,327 s each on 16 vCPUs (Intel Xeon)."]}